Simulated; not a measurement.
{"material": "amorphous SiO₂/largely crystalline HfO₂ with an oxide layer of 75% Ti and 25% Mo", "family": "dipole layers between amorphous silica and largely crystalline hafnia", "design": {"dopant": "Ti", "codopant": "Mo", "share": 25}, "added_cations_1e14_per_cm2": {"Mo": 1.81, "Ti": 5.44}, "method": "Learned potentials made this structure. NEP89 quenched the two films, and PET-MAD relaxed them, and then, with every mass set to 25 u, melted the middle of the stack at 5000 K, held it at 3200 K for 4.5 ps, cooled it to 1400 K in 9 ps and then to 100 K, and relaxed it. r²SCAN at 500 eV (PAW, Γ point, dipole correction) then relaxed it for up to 12 steps, towards 0.12 eV/Å. Atoms tagged 0 stayed where the potentials put them, and those tagged 2 moved as one body. The undoped stacks' and crystalline oxides' values were calculated beforehand in the DFT code, with the same PAW files. A threshold shift is the vacuum step of a blank, which is the same stack with a layer of HfO₂, less this stack's.", "check_against_measurements": "This method missed its check: for six elements, differences between mean shifts were 0.32 V off, where 0.25 was allowed and predicting no change gives 0.44. That supports a large change's direction, and not its size. The other quantities are unchecked. No measured shift was compared for Mo. Measured with Ti alone, in other stacks: about +0.25 V for 1 nm of its oxide (Maeng et al., Applied Physics Letters 96, 082905, 2010).", "limits": "There is no silicon channel, gate metal or fixed charge, and the layer was put at the interface by hand. The potentials have no explicit long-range electrostatics. PET-MAD's energies favour large dipoles more than r²SCAN's do, so it probably exaggerates differences between layers. The slab's free faces can set its gap. The melt's height is fixed by an assumed volume for each oxide, which the added thickness mostly repeats.", "note": "This is one small glass. Its step scatters from glass to glass by 0.6 to 1.2 V, depending on the layer, so only the mean of many is a prediction. A state's shares are as the DFT code divides it among the atoms, and another division would give other shares.", "zero_of_the_shifts": "The blank only adds HfO₂ to HfO₂, which should shift nothing, yet its vacuum step lies 0.26 ± 0.05 V from that of the stack with no layer, for an unknown cause. So the zero of these shifts is unsure by about that much, and those from the blank were mostly more negative than the measured ones. This layer's mean shift is negative from the blank and positive from the stack with no layer, so the calculation doesn't show which way it moves a threshold.", "threshold_shift_of_all_cells_V": {"mean": -0.128, "standard_error": 0.061, "cells": 125, "mean_from_the_stack_with_no_layer": 0.131}, "r2SCAN": {"vacuum_step_hafnia_less_silica_eV": -0.831, "slab_gap_eV": 2.09, "highest_filled_state_shares": {"O": 0.94, "Si": 0.0, "Hf": 0.05, "Ti": 0.0, "Mo": 0.0}, "lowest_empty_state_shares": {"O": 0.34, "Si": 0.01, "Hf": 0.02, "Ti": 0.1, "Mo": 0.53}, "threshold_shift_V": -0.085, "largest_force_left_eV_per_angstrom": 0.081, "dopants": {"Mo": {"effective_coordination_number": 4.32, "oxygen_bond_angstrom": 1.815, "share_of_its_oxygens_on_Si": 0.33, "share_of_its_oxygens_on_Hf": 0.22}, "Ti": {"effective_coordination_number": 4.18, "oxygen_bond_angstrom": 1.861, "share_of_its_oxygens_on_Si": 0.31, "share_of_its_oxygens_on_Hf": 0.62}}, "Si_O_Si_bridges": 42, "oxygens_on_one_Si": 12, "O_O_bonds": 0}, "structure_from_the_learned_potentials": {"cell_angstrom": [10.5, 10.5, 30.0], "elements": "O O O O O O O O O O Si O O Si O Si O Si Si Si O O Si O Si Si O O O O O O O O O Si Si Si Si O O O O Si Si Si Si O O O O O O Si O Si Si Si O Si Si O O O Si O O O O O O O O O Hf O O Hf O O O O Hf Hf O Hf Hf O O O O O O O Hf Hf Hf O O O Hf O O O O Hf O O O O O Hf Hf O O O O Hf O O O Hf Hf O O Hf Hf O O O Hf O Hf O O Hf Hf O Hf O Hf O O O Ti O O O Ti O O Ti O O O O O O Ti Mo Mo O O O O Ti O Ti O O", "tags": "11111101011001100110110011000111111010000000110010101101010001010100000021221212222211112112111112211221111222121222221121212211222221111121221111111111111111111111111111", "positions_angstrom": [[4.061, 4.037, 18.274], [3.184, 6.975, 12.626], [9.806, 10.085, 11.197], [1.422, 0.527, 10.14], [9.581, 4.954, 11.372], [0.277, 4.233, 13.611], [4.453, 9.65, 7.01], [2.251, 2.436, 13.986], [8.537, 1.467, 6.561], [8.362, 7.134, 10.661], [3.101, 5.564, 11.833], [7.376, 3.233, 5.248], [0.946, 4.693, 7.25], [3.439, 2.759, 12.922], [5.603, 0.036, 10.764], [6.876, 3.673, 9.171], [5.668, 2.308, 6.773], [5.737, 9.197, 11.625], [1.671, 2.084, 10.538], [7.638, 4.477, 6.289], [7.413, 4.75, 10.195], [6.964, 2.115, 9.69], [7.037, 1.801, 6.033], [3.736, 7.984, 9.068], [3.338, 3.275, 17.074], [10.499, 10.315, 9.764], [4.227, 7.091, 6.662], [0.634, 2.072, 6.841], [2.06, 8.692, 7.143], [7.265, 9.063, 12.073], [3.641, 4.371, 12.754], [3.952, 5.731, 10.47], [8.705, 0.151, 13.51], [0.508, 2.722, 11.489], [7.163, 6.558, 12.982], [10.15, 5.696, 7.273], [8.031, 7.637, 12.159], [1.544, 3.213, 7.579], [5.978, 0.838, 9.42], [6.539, 0.26, 5.656], [0.088, 8.867, 8.975], [5.784, 6.479, 8.638], [7.687, 3.846, 7.787], [4.573, 2.698, 7.899], [3.863, 8.017, 13.636], [4.74, 6.943, 9.768], [0.469, 8.68, 7.393], [9.09, 5.178, 6.148], [5.505, 7.803, 10.864], [5.279, 3.87, 8.813], [4.724, 9.155, 12.884], [10.352, 9.984, 6.618], [3.043, 2.193, 11.427], [9.75, 9.679, 12.755], [9.738, 0.863, 8.748], [0.368, 4.263, 11.994], [5.798, 6.813, 7.031], [8.762, 5.653, 10.19], [4.536, 1.378, 8.855], [9.944, 0.983, 7.147], [3.575, 8.362, 7.48], [4.637, 7.268, 14.897], [6.461, 5.6, 6.202], [1.249, 5.218, 18.932], [6.073, 9.755, 6.872], [4.87, 2.289, 13.55], [9.519, 5.755, 8.767], [6.605, 8.215, 6.72], [3.15, 3.108, 7.238], [6.627, 10.364, 8.288], [1.504, 2.949, 9.167], [10.481, 7.232, 6.876], [4.636, 1.426, 22.935], [4.41, 2.53, 16.087], [1.134, 8.147, 24.324], [1.131, 9.401, 22.741], [8.087, 1.458, 20.054], [6.382, 5.563, 23.224], [6.349, 5.263, 21.074], [1.136, 6.676, 22.937], [6.382, 4.188, 24.694], [8.13, 9.403, 22.742], [9.883, 5.564, 23.224], [4.635, 2.896, 24.326], [7.342, 0.669, 16.304], [1.204, 4.001, 20.661], [6.782, 9.1, 16.892], [10.024, 5.363, 21.115], [8.133, 6.679, 22.934], [4.667, 6.182, 19.399], [1.865, 9.395, 16.663], [1.136, 4.15, 22.744], [8.525, 7.885, 19.99], [6.282, 0.31, 21.215], [7.094, 1.724, 18.283], [1.213, 9.48, 20.606], [1.112, 5.705, 16.921], [2.885, 1.748, 24.752], [2.883, 4.189, 24.703], [7.331, 10.126, 18.574], [8.291, 3.446, 20.46], [9.878, 1.75, 24.752], [2.885, 7.0, 24.752], [10.327, 4.239, 16.285], [10.175, 2.849, 20.554], [6.663, 6.758, 19.632], [7.773, 5.628, 15.586], [6.383, 9.44, 24.7], [8.134, 1.431, 22.926], [4.633, 6.678, 22.933], [2.848, 0.194, 21.144], [9.881, 0.313, 23.225], [4.663, 4.216, 20.241], [6.382, 6.997, 24.751], [9.883, 6.999, 24.75], [4.639, 9.402, 22.739], [4.63, 4.151, 22.743], [2.883, 0.314, 23.224], [2.831, 5.469, 21.01], [1.378, 0.177, 19.084], [1.132, 1.426, 22.941], [4.673, 9.778, 20.614], [4.635, 8.147, 24.324], [9.904, 10.228, 21.083], [2.884, 9.44, 24.693], [8.133, 2.897, 24.32], [8.523, 4.669, 17.133], [8.646, 2.933, 18.204], [8.133, 4.155, 22.738], [6.388, 1.746, 24.749], [8.132, 8.148, 24.325], [9.882, 4.191, 24.696], [6.386, 0.311, 23.224], [2.889, 2.867, 20.383], [2.355, 2.142, 17.661], [9.869, 6.553, 19.535], [7.966, 9.889, 20.517], [7.15, 8.32, 15.112], [1.133, 2.899, 24.328], [10.17, 1.825, 15.225], [2.884, 5.561, 23.229], [9.878, 9.441, 24.697], [0.964, 7.701, 19.723], [2.78, 6.946, 17.499], [0.857, 3.173, 14.956], [8.164, 5.21, 19.168], [6.782, 7.318, 17.731], [1.58, 5.203, 11.46], [3.474, 8.255, 16.326], [0.641, 9.761, 13.636], [9.708, 9.424, 15.956], [6.636, 6.656, 14.722], [4.425, 0.568, 19.057], [6.219, 3.06, 19.654], [4.796, 9.214, 16.928], [2.806, 8.781, 14.579], [6.143, 8.437, 20.47], [2.34, 4.211, 16.125], [2.764, 1.293, 19.243], [5.842, 3.131, 15.022], [0.738, 8.95, 15.343], [0.838, 7.161, 15.429], [9.409, 8.09, 12.893], [9.785, 6.353, 17.537], [3.25, 8.307, 20.235], [8.502, 1.174, 14.942], [5.551, 4.761, 14.632], [2.887, 6.714, 19.523], [7.436, 2.551, 14.285], [6.727, 3.347, 16.685]]}, "structure_after_r2SCAN": {"cell_angstrom": [10.5, 10.5, 30.0], "elements": "O O O O O O O O O O Si O O Si O Si O Si Si Si O O Si O Si Si O O O O O O O O O Si Si Si Si O O O O Si Si Si Si O O O O O O Si O Si Si Si O Si Si O O O Si O O O O O O O O O Hf O O Hf O O O O Hf Hf O Hf Hf O O O O O O O Hf Hf Hf O O O Hf O O O O Hf O O O O O Hf Hf O O O O Hf O O O Hf Hf O O Hf Hf O O O Hf O Hf O O Hf Hf O Hf O Hf O O O Ti O O O Ti O O Ti O O O O O O Ti Mo Mo O O O O Ti O Ti O O", "tags": "11111101011001100110110011000111111010000000110010101101010001010100000021221212222211112112111112211221111222121222221121212211222221111121221111111111111111111111111111", "positions_angstrom": [[4.215, 4.281, 18.265], [3.271, 6.995, 12.716], [9.856, 10.129, 11.198], [1.459, 0.548, 10.13], [9.631, 4.928, 11.362], [0.344, 4.297, 13.64], [4.453, 9.65, 7.01], [2.366, 2.521, 14.04], [8.537, 1.467, 6.561], [8.442, 7.132, 10.692], [3.163, 5.607, 11.883], [7.376, 3.233, 5.248], [0.946, 4.693, 7.25], [3.541, 2.799, 12.948], [5.623, 0.057, 10.772], [6.876, 3.673, 9.171], [5.668, 2.308, 6.773], [5.818, 9.218, 11.617], [1.726, 2.103, 10.554], [7.638, 4.477, 6.289], [7.431, 4.755, 10.189], [6.965, 2.116, 9.68], [7.037, 1.801, 6.033], [3.736, 7.984, 9.068], [3.512, 3.491, 17.069], [10.531, 10.331, 9.756], [4.227, 7.091, 6.662], [0.634, 2.072, 6.841], [2.06, 8.692, 7.143], [7.356, 9.116, 12.026], [3.733, 4.405, 12.764], [3.992, 5.779, 10.511], [8.804, 0.233, 13.522], [0.589, 2.749, 11.528], [7.241, 6.661, 13.027], [10.15, 5.696, 7.273], [8.126, 7.697, 12.169], [1.544, 3.213, 7.579], [5.978, 0.838, 9.42], [6.539, 0.26, 5.656], [0.088, 8.867, 8.975], [5.784, 6.479, 8.638], [7.687, 3.846, 7.787], [4.573, 2.698, 7.899], [3.964, 8.07, 13.682], [4.766, 6.973, 9.777], [0.469, 8.68, 7.393], [9.09, 5.178, 6.148], [5.57, 7.84, 10.837], [5.279, 3.87, 8.813], [4.84, 9.167, 12.896], [10.352, 9.984, 6.618], [3.102, 2.215, 11.455], [9.836, 9.754, 12.764], [9.738, 0.863, 8.748], [0.43, 4.293, 12.021], [5.798, 6.813, 7.031], [8.79, 5.644, 10.205], [4.536, 1.378, 8.855], [9.944, 0.983, 7.147], [3.575, 8.362, 7.48], [4.744, 7.392, 14.973], [6.461, 5.6, 6.202], [1.418, 5.466, 18.959], [6.073, 9.755, 6.872], [4.987, 2.361, 13.568], [9.519, 5.755, 8.767], [6.605, 8.215, 6.72], [3.15, 3.108, 7.238], [6.627, 10.364, 8.288], [1.504, 2.949, 9.167], [10.481, 7.232, 6.876], [4.799, 1.683, 22.965], [4.595, 2.707, 16.129], [1.297, 8.404, 24.354], [1.294, 9.658, 22.771], [8.234, 1.705, 20.088], [6.545, 5.82, 23.254], [6.517, 5.486, 21.092], [1.299, 6.932, 22.966], [6.545, 4.445, 24.724], [8.293, 9.66, 22.771], [10.046, 5.821, 23.254], [4.798, 3.152, 24.356], [7.494, 0.85, 16.313], [1.352, 4.267, 20.7], [6.938, 9.303, 16.91], [10.199, 5.652, 21.14], [8.296, 6.935, 22.964], [4.821, 6.418, 19.426], [2.002, 9.608, 16.644], [1.299, 4.407, 22.774], [8.678, 8.129, 20.005], [6.45, 0.555, 21.242], [7.259, 1.946, 18.309], [1.385, 9.742, 20.628], [1.289, 5.894, 16.944], [3.048, 2.005, 24.782], [3.046, 4.446, 24.732], [7.492, 10.35, 18.593], [8.431, 3.701, 20.482], [10.042, 2.006, 24.781], [3.048, 7.256, 24.782], [10.503, 4.415, 16.323], [10.32, 3.129, 20.588], [6.819, 6.998, 19.67], [7.904, 5.83, 15.638], [6.546, 9.696, 24.73], [8.297, 1.688, 22.956], [4.796, 6.935, 22.963], [3.014, 0.461, 21.168], [10.044, 0.57, 23.255], [4.817, 4.454, 20.24], [6.545, 7.254, 24.781], [10.046, 7.256, 24.78], [4.802, 9.659, 22.769], [4.793, 4.408, 22.773], [3.046, 0.57, 23.254], [2.985, 5.732, 21.042], [1.561, 0.405, 19.088], [1.295, 1.683, 22.971], [4.842, 10.035, 20.655], [4.798, 8.404, 24.354], [10.078, 10.477, 21.1], [3.047, 9.697, 24.723], [8.296, 3.154, 24.35], [8.698, 4.872, 17.162], [8.808, 3.169, 18.262], [8.296, 4.412, 22.768], [6.551, 2.003, 24.779], [8.295, 8.405, 24.355], [10.045, 4.448, 24.726], [6.549, 0.568, 23.254], [3.042, 3.132, 20.394], [2.521, 2.367, 17.661], [10.032, 6.814, 19.542], [8.14, 10.135, 20.543], [7.246, 8.499, 15.124], [1.296, 3.156, 24.358], [10.305, 1.95, 15.279], [3.047, 5.818, 23.259], [10.041, 9.697, 24.726], [1.123, 7.96, 19.756], [2.933, 7.182, 17.53], [0.987, 3.301, 15.008], [8.328, 5.459, 19.186], [6.912, 7.538, 17.762], [1.639, 5.252, 11.514], [3.614, 8.485, 16.362], [0.746, 9.862, 13.606], [9.841, 9.587, 15.962], [6.747, 6.818, 14.775], [4.603, 0.822, 19.081], [6.368, 3.31, 19.644], [4.953, 9.462, 16.907], [2.923, 8.908, 14.579], [6.296, 8.676, 20.501], [2.515, 4.415, 16.111], [2.936, 1.542, 19.26], [6.009, 3.234, 15.001], [0.871, 9.111, 15.341], [0.964, 7.326, 15.441], [9.498, 8.163, 12.905], [9.968, 6.557, 17.544], [3.418, 8.567, 20.253], [8.643, 1.297, 14.942], [5.733, 4.859, 14.59], [3.04, 6.968, 19.559], [7.597, 2.653, 14.242], [6.948, 3.506, 16.643]]}, "run_times": ["melt and quench of 2 cells with the learned potential PET-MAD, 64 runs (170 atoms): 2,052 to 5,872 s each on 4 vCPUs (AMD EPYC, Intel Xeon).", "r²SCAN relaxation, 127 runs (170 atoms): 117 to 719 s each on 16 vCPUs (AMD EPYC, Intel Xeon).", "HSE06 single point, 4 runs (170 atoms): 478 to 1,026 s each on 16 vCPUs (AMD EPYC, Intel Xeon)."]}